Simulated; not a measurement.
{"formula": "AgAlO2", "space_group": "R-3m", "property": "core-level binding energy in X-ray photoemission", "of": {"line": "Ag 3d5/2"}, "method": {"name": "HSE06 without the valence electrons' spin–orbit coupling, with a core electron taken out of one atom in a supercell of 64 atoms, and the valence electrons relaxed (ΔSCF)", "program": "dft", "known_error": "In our tests without moments, this calculation in HSE06 put 15 measured lines of elements past Ti too low by 0.4 to 2.8 eV, so only differences between one element's crystals should be set against measurements."}, "notes": ["The hole leaves the supercell charged. The DFT code adds 0.44 eV for its periodic images, with the electrons' permittivity of 5.0 to 5.5 that it gives in r²SCAN.", "Counted from the valence band's top, an energy tells as much of that top as of the atom's charge, and a spectrum that is counted from the Fermi level would lie higher.", "The energies are the calculation's own, with no measured line to set their scale. In the supercell, the DFT code's search for a lower state of the electrons was off. Satellites, vibrations and surfaces are left out.", "The remaining notes are on the crystal's structure and ground state.", "r²SCAN puts Cu's and Ag's filled d levels too high, so such a compound's gap is typically 0.8 to 1.5 eV too narrow, and can close."], "structure": {"cell": {"a": 2.88, "c": 18.39}, "sites": [["Ag", "3a", 0, 0, 0], ["Al", "3b", 0, 0, 0.5], ["O", "6c", 0, 0, 0.1148]], "relaxed_in": "r²SCAN", "starting_structure": "a calculated one from the Materials Cloud three-dimensional crystals database, as copied in the data set Massive Atomic Diversity"}, "values": {"binding_energy_from_the_valence_band_top_eV": 365.05, "counted_from": "the valence band's top"}, "ground_state": {"method": "r²SCAN", "program": "dft", "energy_above_hull_meV_per_atom": 0, "magnetic_order": "none"}, "notes_on_the_results": {"notes": ["The same calculation in plain r²SCAN gives 367.82 eV. Part of that difference is the core's own, and alike in all of the element's crystals."]}, "run_times": {"this_property": ["HSE06 single point (4 atoms, 432 k-points): 8 s on 16 vCPUs (AMD EPYC).", "r²SCAN DFPT permittivity and Born charges with their ground state (4 atoms, 400 k-points, 400-point k-mesh for the density and further k-points of its own for the field's response): 7 s on 4 vCPUs (AMD EPYC).", "pydefect, image-charge correction: 1 s on 4 vCPUs (AMD EPYC).", "HSE06 ΔSCF core-level binding energy from a ground state and a spin-polarised core-hole run (64 atoms, 3×3×3 k-mesh): 10 min on 32 vCPUs (AMD EPYC).", "r²SCAN single point (4 atoms, 432 k-points): 3 s on 4 vCPUs (AMD EPYC).", "r²SCAN ΔSCF core-level binding energy from a ground state and a spin-polarised core-hole run (64 atoms, 3×3×3 k-mesh): 34 s on 16 vCPUs (Intel Xeon).", "Together these used 5.7 vCPU-hours."]}}